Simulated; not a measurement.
{"formula": "Sc2Ir2O7", "space_group": "Fd-3m", "property": "a calculation that gave no result", "of": {"calculation": "magnetocrystalline anisotropy", "settings": {"functional": "r2SCAN", "self-consistent": false}}, "method": {"name": "magnetocrystalline anisotropy, for the crystal as relaxed in r²SCAN", "program": "dft"}, "notes": ["The remaining notes are on the crystal's structure and ground state.", "Without a U, r²SCAN can turn an insulating oxide or halide with moments into a metal.", "The magnetic orders were compared without spin–orbit coupling, which is strong on Ir, and can change which is lowest.", "r²SCAN can give a metal moments that are too large, or that the real one lacks, and can choose the wrong order."], "caution": "The crystal's structure or ground state is in some doubt; see the notes after the results.", "structure": {"origin_choice": 2, "cell": {"a": 9.855}, "sites": [["Sc", "16c", 0, 0, 0], ["Ir", "16d", 0.5, 0.5, 0.5], ["O", "8a", 0.125, 0.125, 0.125], ["O", "48f", 0.4046, 0.125, 0.125]], "relaxed_in": "r²SCAN", "starting_structure": "a calculated one from the Alexandria database"}, "ground_state": {"method": "r²SCAN", "program": "dft", "energy_above_hull_meV_per_atom": 87, "magnetic_order": "ferromagnetic"}, "notes_on_the_results": {"notes": ["No orbital moments are given, since the spins' response to spin–orbit coupling could not be solved. By its cubic symmetry the crystal has no anisotropy of second order.", "The remaining notes are on the crystal's structure and ground state.", "The Ir ions lie on a symmetry axis and, by a rough count from the net moment, may have their d level partly filled, and no run started from a Jahn–Teller distortion that alternates from ion to ion. So r²SCAN could have missed a gap that needs such a distortion, or an order of the orbitals or charges.", "Spin–orbit coupling takes the ground state's density of states at the Fermi level from 0.23 to 0.36 per eV per atom."]}, "run_times": {"this_calculation": ["r²SCAN single point with force-theorem magnetic anisotropy, stopped by an error (22 atoms, 6×6×6 k-mesh, spin-polarised): 30 s on 16 vCPUs (AMD EPYC)."]}}